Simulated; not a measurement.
{"formula": "CsBiCo2Cl8", "space_group": "R-3", "property": "relaxed structure and formation energy", "method": {"name": "r²SCAN+U+rVV10 (U = 2.3 eV on Co)", "program": "dft", "known_error": "On oxides and halides with a U in our tests, it missed measured formation enthalpies by 0.03 eV per atom and volumes by 2% on average. Its competing phases and elements may have used any of our builds. Put on one zero, their energies agreed within 0.13 meV per atom in nine of ten, but about one magnetic run in fifty ended in another state."}, "notes": ["A learned potential took the relaxation's first steps, and DFT finished it. No distortion of lower symmetry was looked for, except any that an order of spins or orbitals brings, so the crystal may be unstable against one.", "The values with spin–orbit coupling rest on a further run, with no atom moved and the spins started along c. All the others leave it out. In our tests on four compounds of Pb, formation energies lay 0.12 eV per atom below measured enthalpies on average without the coupling, and 0.03 below with it.", "The hull is built from a list of measured and predicted phases of these elements, in the same method. Most of those were relaxed by a learned potential and then loosely by DFT, which in a few left the potential's cell as it was.", "The energies of the metals with a U, and of O₂, F₂ and Cl₂, each have a shift that is fitted to measured formation enthalpies.", "A label such as Cl1 counts that element's sites, in the structure's order.", "The formation energy is relative to bcc Cs, rhombohedral Bi, Co's fitted energy and Cl₂'s fitted energy.", "Our list of phases has no other structure of this formula, so none was compared.", "In our tests on five chlorides and bromides, the gap in r²SCAN with a U was up to 1.5 eV too narrow.", "With spin–orbit coupling a gap in r²SCAN+U+rVV10 is usually too narrow, so it needn't be nearer the real one than the gap without.", "r²SCAN+U+rVV10 can choose the wrong magnetic order, or give one to a crystal that really has none."], "caution": "Some of these results are doubtful; see the notes after them.", "structure": {"cell": {"a": 6.436, "c": 27.657}, "sites": [["Cs", "3a", 0, 0, 0], ["Bi", "3b", 0, 0, 0.5], ["Co", "6c", 0, 0, 0.2509], ["Cl", "6c", 0, 0, 0.3306], ["Cl", "18f", -0.0127, 0.3401, 0.4436]], "relaxed_in": "r²SCAN+U+rVV10 (U = 2.3 eV on Co)", "before_relaxation": {"source": "a calculated one from the Alexandria database", "space_group": "R-3", "cell": {"a": 6.552, "c": 30.474}, "sites": [["Cs", "3a", 0, 0, 0], ["Bi", "3b", 0, 0, 0.5], ["Co", "6c", 0, 0, 0.244], ["Cl", "6c", 0, 0, 0.3158], ["Cl", "18f", 0.0017, 0.341, 0.4467]]}}, "values": {"formation_energy_eV_per_atom": -1.276, "energy_above_hull_meV_per_atom": 55, "band_gap_eV": 3.13, "gap_is_direct": true, "least_direct_gap_eV": 3.13, "density_g_per_cm3": 3.73, "volume_Å3_per_atom": 27.56, "magnetic_order": "antiferromagnetic", "kind_of_order_is_decided_in_this_method": true, "net_moment_μB_per_formula_unit": 0.0, "formation_energy_with_spin_orbit_eV_per_atom": -1.239, "band_gap_with_spin_orbit_eV": 2.55, "dimensions_of_bonding": 3, "is_polar": false, "nearest_neighbours_Å": {"Co–Cl": 2.2, "Bi–Cl": 2.72, "Cs–Cl": 3.67}, "neighbours": {"Cs": "12 Cl (6 at 3.67 and 6 at 3.72 Å) [CsCl₁₂ cuboctahedron]", "Bi": "6 Cl at 2.72 Å [BiCl₆ octahedron]", "Co": "4 Cl (1 at 2.20 and 3 at 2.30 Å) [CoCl₄ tetrahedron]", "Cl1": "1 Co at 2.20 Å and 3 Cs at 3.72 Å", "Cl2": "1 Co at 2.30 Å, 1 Bi at 2.72 Å (Co–Cl–Bi 121°) and 1 Cs at 3.67 Å"}, "lowest_mixture_of_other_formulas": [{"formula": "CoCl2", "space_group": "R-3m", "share_of_atoms": 0.5, "formation_energy_eV_per_atom": -1.06, "structure_is_from": "the Materials Project"}, {"formula": "Cs3Bi2Cl9", "space_group": "Pnma", "share_of_atoms": 0.292, "formation_energy_eV_per_atom": -1.726, "structure_is_from": "the Materials Project"}, {"formula": "CsBi2Cl7", "space_group": "Pnma", "share_of_atoms": 0.208, "formation_energy_eV_per_atom": -1.429, "structure_is_by_analogy": true}], "energy_above_that_mixture_meV_per_atom": 55}, "notes_on_the_results": {"notes": ["The lowest orders that were compared lie within 1 meV per magnetic atom of each other, so in this method the crystal would order only below about 10 K, if at all, unless other pairs of spins couple more strongly.", "The crystal's relaxation moved far from the starting structure.", "Through its 6 Cl, Bi shares corners with 6 Co. Through its 4 Cl, Co shares corners with 3 Bi. That count leaves out Cs.", "Occupations of the d shells' natural orbitals, out of 1 for each spin, with U = 2.3 eV on Co: Co, majority 1.00 × 2, 0.99 × 3 and minority 0.99 × 2, 0.13, 0.10 × 2.", "The electrons with a U may settle in several states, and this is the lowest that a search found in this cell.", "The band gap is direct, at a point near k = (0.65, −0.33, 0.15). The conduction bands are as low at the zone-boundary point k = (0.5, 0, 0.5), to within 0.01 eV. Here k is in the reciprocal axes of the conventional cell."]}, "run_times": {"relaxation_and_ground_state": ["The learned potential PET-OMat, first guess at the structure, which DFT may not use (12 atoms): 10 s on 4 vCPUs (Intel Xeon).", "r²SCAN+U+rVV10 single point, 7 runs (12 atoms, spin-polarised): from 9 s (32 k-points, light settings) to 19 s (32 k-points) on 4 vCPUs (Intel Xeon), summing to 1.8 min.", "r²SCAN+U+rVV10 single point, 15 runs (spin-polarised): from 7 s (24 atoms, 16 k-points, light settings) to 28 s (24 atoms, 54 k-points, light settings) on 16 vCPUs (Intel Xeon), summing to 3.6 min.", "r²SCAN+U+rVV10 search for the lowest filling of the orbitals, 2 runs (12 atoms, 16 k-points, spin-polarised, light settings): 39 s to 1.9 min each on 4 vCPUs (Intel Xeon).", "r²SCAN+U+rVV10 relaxation, 2 runs (12 atoms, 32 k-points, spin-polarised): 13 s (7 steps) and 14 s (2 steps) on 16 vCPUs (Intel Xeon).", "r²SCAN+U+rVV10 single point (12 atoms, 32 k-points, light settings): 18 s on 4 vCPUs (Intel Xeon).", "r²SCAN+U+rVV10 single point with band energies, 4 runs (12 atoms, spin-polarised): from 7 s (25 k-points, bands at 12 k-points) to 53 s (196 k-points, bands at 52 k-points) on 16 vCPUs (Intel Xeon), summing to 2.0 min.", "r²SCAN+U+rVV10+SOC single point with band energies, 2 runs (12 atoms, 25 k-points): 25 s (bands at 12 k-points) and 36 s (with a search for the band edges over many further k-points) on 16 vCPUs (Intel Xeon).", "Together these used 2.2 vCPU-hours."]}}